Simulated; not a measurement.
{"material": "amorphous In₅₅Zn₃₅Al₁₀ oxide", "nominal_atomic_percent": {"Al": 4.3, "In": 23.66, "O": 56.99, "Zn": 15.05}, "how_its_cells_were_made": "The learned potential PET-MAD-S 1.6 cooled 6 melts of about 100 atoms (starting temperature 3100 to 3500 K) at 67 to 78 K/ps, with its pressure corrected to DFT's, to 45% of their starting temperature, and then to 300 K in a few ps. VASP, in r²SCAN+rVV10 without spin, then relaxed each glass's atoms and volume at 0 K. Springs kept the hot anions from pairing. So fast a quench leaves more disorder than a real glass has, and the composition may really crystallise or unmix.", "cell": "Number 6 of 6. One cell's values scatter about the glass's.", "atoms_in_the_cell": {"Al": 4, "In": 24, "O": 57, "Zn": 15}, "structure": {"method": "A learned potential's quench, last relaxed in r²SCAN+rVV10 by our DFT code.", "cubic_cell_side_angstrom": 10.804, "positions_angstrom": {"Al": [[10.69, 5.34, 0.09], [4.41, 9.23, 6.06], [8.89, 9.5, 4.28], [4.05, 3.23, 1.28]], "In": [[5.06, 7.11, 8.02], [10.71, 0.11, 8.74], [0.84, 8.5, 3.04], [2.85, 9.63, 8.6], [0.77, 2.17, 0.61], [1.62, 5.04, 2.95], [5.77, 8.26, 0.27], [9.88, 6.25, 5.67], [8.9, 10.27, 1.17], [5.64, 1.38, 6.71], [10.78, 7.47, 8.72], [0.49, 1.11, 3.61], [6.8, 6.91, 5.14], [3.92, 7.82, 2.96], [3.69, 0.07, 1.45], [6.5, 2.31, 3.66], [1.14, 3.4, 5.93], [8.83, 1.49, 6.05], [3.16, 2.0, 9.16], [9.3, 4.04, 3.29], [2.66, 6.95, 10.66], [7.74, 9.1, 7.61], [7.62, 3.79, 0.5], [8.62, 7.02, 2.26]], "O": [[1.19, 10.07, 4.44], [4.66, 1.83, 2.3], [1.22, 5.83, 9.47], [2.31, 1.96, 4.82], [6.71, 7.79, 9.09], [10.41, 0.37, 0.1], [1.72, 0.68, 1.82], [5.11, 9.45, 1.94], [7.23, 9.78, 0.21], [5.35, 6.47, 3.75], [7.03, 6.68, 0.98], [6.0, 5.56, 6.76], [1.13, 5.99, 1.22], [7.62, 1.81, 10.7], [4.3, 6.78, 1.15], [4.65, 2.88, 8.04], [8.29, 7.2, 6.64], [4.39, 0.59, 10.32], [5.13, 2.91, 5.19], [7.05, 3.95, 2.51], [6.8, 0.2, 8.16], [9.58, 9.19, 8.6], [3.98, 5.64, 9.06], [10.01, 8.46, 1.6], [8.47, 2.46, 4.25], [7.29, 4.57, 9.33], [9.69, 4.56, 7.03], [2.14, 6.97, 3.87], [2.37, 8.85, 1.62], [0.26, 4.8, 4.53], [9.43, 10.76, 3.14], [3.41, 8.04, 6.93], [10.5, 3.62, 10.38], [7.35, 2.65, 7.04], [10.08, 8.14, 4.41], [9.33, 5.07, 1.43], [1.4, 8.57, 9.81], [1.59, 3.08, 8.01], [5.97, 8.55, 6.44], [2.7, 4.94, 6.26], [9.64, 1.7, 8.11], [3.45, 4.17, 2.66], [8.47, 5.88, 4.07], [4.14, 8.39, 9.65], [5.37, 4.02, 0.47], [1.26, 10.2, 7.24], [4.15, 9.36, 4.38], [1.83, 0.48, 9.62], [0.28, 2.98, 2.53], [10.78, 1.73, 5.55], [7.5, 8.61, 3.66], [8.95, 10.14, 5.94], [3.97, 10.76, 6.9], [6.44, 0.54, 4.81], [2.72, 2.97, 0.17], [0.58, 7.33, 6.71], [9.61, 6.44, 10.02]], "Zn": [[3.71, 2.69, 3.9], [2.37, 4.88, 8.27], [7.85, 1.91, 8.81], [10.44, 3.5, 8.47], [4.57, 4.32, 6.37], [2.24, 0.32, 5.81], [7.77, 6.42, 9.86], [5.67, 5.5, 2.05], [5.32, 4.27, 9.34], [7.72, 4.61, 7.34], [2.29, 6.82, 5.85], [6.27, 0.4, 10.16], [5.97, 9.87, 3.67], [0.13, 9.21, 6.01], [1.12, 9.89, 0.45]]}}, "density": {"method": "The volume that VASP's r²SCAN+rVV10 gave after the learned potential's quench.", "known_error": "It was 4% from the measured density (root mean square) in 45 oxide glasses and dense films.", "g_per_cm3": 6.26}, "thermal_conductivity": {"method": "Calculated by the harmonic theory of Allen and Feldman, in r²SCAN+rVV10 without spin, by our plane-wave PAW DFT code. That relaxed the cell's atoms again at its volume, to 0.003 eV/Å, and found its force constants by perturbation theory, at 500 eV and Γ. They were interpolated to 4×4×4 wavevectors, with the long-ranged forces of the Born charges. A mode's diffusivity sums its couplings to the others by the heat flux, and we gave that sum's delta function a Gaussian's standard deviation of 1 meV, which is four spacings of the lower half of the modes. The modes have Bose–Einstein statistics, and the structure is frozen at every temperature. Anharmonicity, the long free paths of sound waves, any electrons' heat and a film's interfaces are left out.", "known_error": "It usually reads low, and it failed its check on films. For about 55 bulk oxide glasses at room temperature, it gave a median 0.8 of the measured value, and 0.65 to 1.1 for eight in ten. About a quarter of those were measured as diffusivities, which we multiplied by our own heat capacities. For 19 oxide and nitride films the median was 0.8 too, but that range was 0.5 to 1.6, and it predicted the changes between one laboratory's films no better than assuming none. In–Zn and In–Ga–Zn oxides read 0.45 to 0.75, and no oxide of Hf or Zr could be checked. Other temperatures are nearly unchecked, and the cold values can be much lower still, as Si₃N₄'s was at 100 K.", "at_300_k_w_per_m_k": 0.764, "along_x_y_and_z_at_300_k_w_per_m_k": [0.789, 0.735, 0.769], "by_temperature_w_per_m_k": {"100 K": 0.442, "150 K": 0.575, "200 K": 0.664, "250 K": 0.724, "300 K": 0.764, "400 K": 0.813, "500 K": 0.839, "600 K": 0.854}}, "dielectric_response": {"method": "Perturbation theory in r²SCAN+rVV10 by our DFT code, on a shifted 2×2×2 mesh, with the ions' part from the harmonic modes at Γ. One soft mode can dominate that part in a cell.", "known_error": "These weren't themselves checked against measurements. In 356 oxide cells both constants were a median 2% above those of a method in VASP, whose static constant erred by about 25% against measured oxides. That one was 1.6 to 1.8 times too high for five of nine films with much La or Zr, and only 0.4 to 0.6 of the four highest measured constants, those of Nb₂O₅, SrTa₂O₆, LaLuO₃ and a bismuth borate.", "electronic_dielectric_constant": 4.34, "static_dielectric_constant": 14.9, "mean_born_charges_e": {"Al": 2.69, "In": 3.24, "O": -2.11, "Zn": 2.13}}, "run_times": ["r²SCAN+rVV10 relaxation, perturbation theory with a field and Allen–Feldman sums in our DFT code (100 atoms): 556 s on 16 vCPUs (AMD EPYC)."]}